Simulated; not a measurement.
{"formula": "Y2ScN3", "space_group": "P-3m1", "property": "point defect", "of": {"defect": "S on N's site", "site": ["N", "2d", "1/3", "2/3", 0.8458]}, "method": {"name": "r²SCAN supercell at one k-point, searched from several starting structures in PBEsol, corrected for its size, and set against HSE06's band edges", "program": "VASP 6.6.1, with our DFT code for the band edges and the permittivity, and pydefect 0.10.1 for the correction", "known_error": "Twenty donors' levels were 0.15 eV from measured ones on average, but the seven deeper than 0.1 eV were 0.4 off and the worst 1.4; formation energies were 0.5 eV off for Schottky and Frenkel pairs, nearly all in halides, and a like calculation of neutral oxygen vacancies was 0.8 eV off."}, "notes": ["Charges from +1 to −1 were calculated, in a supercell of 54 atoms whose images lie 10.1 Å apart. There, at one mean-value k-point, away from Γ, VASP relaxed eleven defect structures with PBEsol, and then, with r²SCAN, the best at each charge that the defect held. A relaxation stops, often at its first step in the second functional, once it is predicted to gain under 4 meV more in the first or 8 meV in the second, and that gain is counted. One that runs out of steps may have up to 50 meV left. The size correction (after Kumagai and Oba) uses a static permittivity of 67 to 70 by axis. Of two sites it is on the one that is lowest at a charge of +1, by 0.36 eV in PBEsol. Its other charges were started only there, and on another site its levels may differ.", "Only the nearest neighbours are listed, so longer bonds may be left out."], "caution": "Some of these results are doubtful; see the notes after them.", "values": {"host_band_gap_eV": 0.99, "stable_charges": [1, 0], "further_charges_may_be_stable": true, "transition_levels": [{"charges": "+1/0", "above_valence_band_eV": 0.99, "below_conduction_band_eV": 0.0, "kind": "shallow donor"}], "formation_energy_with_fermi_level_at_valence_band_top_eV": {"+1": -0.46, "0": 0.53}, "formation_energy_with_fermi_level_in_mid_gap_eV": 0.03, "growth_for_these_energies": {"favours_the_defect": "most", "chemical_potentials_from_elements_at_0_K_eV": {"S": -4.54, "N": -3.92}, "in_equilibrium_with": ["the phases into which the crystal would decompose, in its place", "solid YN from the Materials Project", "solid Y₃N₂S from OQMD"]}}, "structure": {"cell": {"a": 3.373, "c": 8.256}, "sites": [["Y", "2d", "1/3", "2/3", 0.3266], ["Sc", "1a", 0, 0, 0], ["N", "1b", 0, 0, 0.5], ["N", "2d", "1/3", "2/3", 0.8458]], "relaxed_in": "r²SCAN", "starting_structure": "a calculated one from the Open Quantum Materials Database"}, "ground_state": {"method": "r²SCAN", "program": "our DFT code", "energy_above_hull_meV_per_atom": 51, "magnetic_order": "none"}, "notes_on_the_results": {"notes": ["Aligned by the mean electrostatic potential, HSE06's valence-band top lies 0.45 eV below r²SCAN's, and its conduction-band bottom 0.07 eV above r²SCAN's, whose gap is 0.46 eV with the supercell's settings. Unless it is said below, a deep level stays put while those edges move, so its depth changes by that edge's shift.", "The level (+1/0) is shallow: no deeper state of its electron was found by a search that began in PBEsol, and a hydrogen-like model with a calculated band mass of 0.24 free-electron masses binds it by under 0.01 eV.", "At a charge of +1, it has 3 Sc at 2.49 Å and 3 Y at 2.59 Å, where N had 3 Sc at 2.33 Å and 3 Y at 2.41 Å.", "These energies put the crystal 51 meV per atom above its competing phases of other formulas, so it is taken as level with them, which narrows the chemical potentials' range or fixes them.", "At a charge of −1 the extra electrons spread widely from each of the search's usual starting structures that settled in PBEsol, whose conduction band lies too low. So four distorted starting structures were relaxed again at a k-point where that band lies 0.19 eV higher. None gave a settled structure with those electrons localised in the gap. A DX centre isn't ruled out.", "N₂ is taken as no richer than at 1000 K and 1 bar, and all else is at 0 K. With the Fermi level less than 0.46 eV above the valence-band top its energy is below zero, so it would form until it had pushed the Fermi level back. No growth is in equilibrium with so unstable a crystal. Its own atoms' chemical potentials are on average 0.05 eV higher than those that are used, and one element's may be many times that, which would shift the formation energies, but not the levels.", "The remaining notes are on the crystal's structure and ground state.", "In r²SCAN, a gap as narrow as this crystal's is often half the real one, or less."]}, "run_times": {"this_property": ["Our DFT code, r²SCAN single point (6 atoms, 144 k-points): 4 s on 4 vCPUs (Intel Xeon 6975P-C).", "Our DFT code, HSE06 single point with band energies (6 atoms, 243 k-points, bands at 1 k-point): 21 s on 16 vCPUs (AMD EPYC).", "Our DFT code, r²SCAN single point with band energies (6 atoms, 243 k-points, bands at 4 k-points): 7 s on 4 vCPUs (Intel Xeon Platinum 8488C).", "Our DFT code, r²SCAN DFPT Γ-point phonons, permittivity and Born charges with their ground state (6 atoms, 243 k-points, 1,125-point k-mesh for the density and further k-points of its own for the field's response): 87 s on 4 vCPUs (AMD EPYC 9R45).", "pydefect, finite-size charge corrections, 10 runs: 2 to 3 s each on 4 vCPUs (AMD EPYC), summing to 27 s.", "Its runs, timed or not, include those on the perfect crystal, and any on an element, but not those behind its hull of competing phases."]}}